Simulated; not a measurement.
{"material": "ZrO2 with Al on 6.25% of the cation sites, compensating vacancies on 1.56% of the O sites and uncompensated vacancies on 3.12% of the O sites, stress-free", "wanted": "its permittivity, stiffness and piezoelectric constants", "series": ["ZrO2 with 2 Al on cation sites, 1 anion vacancy and n uncompensated anion vacancies, in a cell of 32 formula units, stress-free: the number n changes", "Fluorite oxides with 2 Al on cation sites, 1 anion vacancy and 2 uncompensated anion vacancies, in a cell of 32 formula units, stress-free: the host changes", "ZrO2 with 2 X on cation sites, 1 anion vacancy and 2 uncompensated anion vacancies, in a cell of 32 formula units, stress-free: the element X changes"], "method": "Plane-wave PAW DFT in our DFT code, at 0 K, in a neutral periodic cell of 32 formula units, Zr30Al2O61, with a smooth cutoff centred at 570 eV (510 in HSE06). Structures were searched with the learned potential PET-MAD, and relaxed on the forces of r²SCAN+rVV10. The cations are in one fixed quasi-random arrangement. Vacancies and guest anions are on the lowest sites that a search of each stress-free phase found. The search for the tetragonal phase leans against forms in which Hf and Zr lose their eighth bond, so such a form can lie lower. The cell's edges are relaxed and its angles held, but for the monoclinic one. Values in r²SCAN, PBEsol, LDA and HSE06 are each relaxed again in that functional, on its own lattice. Gaps are between the last filled and the first empty level on four k-points that include Γ, after a search for lower electronic states. Optical permittivities and Born charges are by perturbation theory, on k-points that our DFT code refines. The ions' harmonic response, the stiffness and the Berry phases are by finite differences on the k-point (¼, ¼, ¼), and in HSE06 on those four points.", "definitions": "Permittivities are relative and at fixed strain, stiffnesses are at fixed field, and piezoelectric constants are the proper ones. All are those of one domain, with no part from moving walls, hopping defects or a change of phase. Axes 1, 2 and 3 are x, y and z, which lie along or near each cell's a, b and c. In the polar phase a is the long axis, and c points along the polarisation as counted from the fluorite structure. The tetragonal phase has a cell like the fluorite's, and its fourfold axis is that of its largest shift, which is usually a. d33f is along c, with the plane across it clamped. A mean is a third of the trace. The effective polar frequency is that at which one vibration with all the Born charges' strength would give the ions' part of the permittivity. The shifts are means along axis 3, for a field or a strain along it, and linearity is tested only there. Coordinations are Hoppe's effective ones.", "known_errors": ["Mean errors of r²SCAN+rVV10 against measurements at room temperature, with marks that were set beforehand: monoclinic and polar fluorites' static permittivity, 17% on 4 values (mark 25%); bulk yttria-stabilised zirconia's static permittivity, 21% on 4 values (mark 20%) and 44% on 1 change with doping, which misses; doped tetragonal and cubic films' static permittivity, 41% on 6 values (mark 25%), which misses; yttria-stabilised zirconia's optical permittivity, 9% on 1 value (mark 10%).", "For HfO2 and its alloys alone, the sizes were off by these amounts: static permittivity −31 to +145% (8 values).", "For ZrO2 and its alloys alone, the sizes were off by these amounts: static permittivity −11 to +27% (6 values); optical permittivity +9% (1 value).", "Laboratories differ by up to about half on these permittivities. Stiffnesses, piezoelectric constants, strained films and uncompensated vacancies weren't checked against measurements.", "Against denser k-meshes, in one or two doped cells, the semilocal permittivities, stiffnesses and e33 moved by 0.2% at most, and the shears' e by under 2%, but the one k-point splits tetragonal HfO2's two equal principal values by up to 6%.", "In 16 polar cells VASP, along our DFT code's patterns of shifts, differed on average by 2.9% in the ions' part of ε33, 3.7% in e33 and 0.6% in C33.", "In 3 doped hafnias, the standard deviation between two or three quasi-random arrangements was 0 to 2% in the monoclinic phase's mean static permittivity, 1 to 5% in the polar one's, 18 to 39% in the tetragonal one's and 7 to 43% in e33.", "In 5 doped zirconias, the standard deviation between two or three quasi-random arrangements was 0 to 1% in the monoclinic phase's mean static permittivity, 1 to 10% in the polar one's, 2 to 7% in the tetragonal one's and 3 to 32% in e33."], "doubts": ["Some of these results are doubtful; see the notes after them."], "phases": {"polar orthorhombic (Pca2₁)": {"mean_static_permittivity": {"r²SCAN+rVV10": 25.9, "r²SCAN": 26.4, "PBEsol": 27.2, "LDA": 26.3, "HSE06": 25.0}, "static_permittivity_11_22_33": {"r²SCAN+rVV10": [21.2, 27.3, 29.2], "r²SCAN": [21.6, 28.3, 29.2], "PBEsol": [22.6, 28.8, 30.2], "LDA": [21.4, 27.3, 30.3], "HSE06": [20.8, 26.8, 27.5]}, "mean_optical_permittivity": {"r²SCAN+rVV10": 5.41, "r²SCAN": 5.38, "PBEsol": 6.06, "LDA": 6.12, "HSE06": 4.94}, "e33_C_per_m2": {"r²SCAN+rVV10": -1.17, "r²SCAN": -1.02, "PBEsol": -1.15, "LDA": -1.32, "HSE06": -0.95}, "e31_C_per_m2": {"r²SCAN+rVV10": -0.59, "r²SCAN": -0.81, "PBEsol": -0.56, "LDA": -0.06, "HSE06": -0.9}, "e32_C_per_m2": {"r²SCAN+rVV10": -1.24, "r²SCAN": -1.18, "PBEsol": -1.22, "LDA": -1.2, "HSE06": -1.11}, "e15_C_per_m2": {"r²SCAN+rVV10": -0.06, "r²SCAN": -0.11, "PBEsol": -0.08, "LDA": 0.03, "HSE06": -0.12}, "e24_C_per_m2": {"r²SCAN+rVV10": 1.05, "r²SCAN": 1.08, "PBEsol": 1.05, "LDA": 1.09, "HSE06": 0.98}, "d33_pm_per_V": {"r²SCAN+rVV10": -2.3, "r²SCAN": -1.7, "PBEsol": -2.4, "LDA": -3.3, "HSE06": -1.4}, "d31_pm_per_V": {"r²SCAN+rVV10": 0.2, "r²SCAN": -1.0, "PBEsol": 0.3, "LDA": 2.4, "HSE06": -1.5}, "d32_pm_per_V": {"r²SCAN+rVV10": -2.6, "r²SCAN": -2.3, "PBEsol": -2.6, "LDA": -3.0, "HSE06": -1.9}, "d15_pm_per_V": {"r²SCAN+rVV10": -1.0, "r²SCAN": -1.9, "PBEsol": -1.3, "LDA": 0.5, "HSE06": -2.0}, "d24_pm_per_V": {"r²SCAN+rVV10": 14.8, "r²SCAN": 15.6, "PBEsol": 15.4, "LDA": 15.1, "HSE06": 13.5}, "d33f_pm_per_V": {"r²SCAN+rVV10": -3.17, "r²SCAN": -2.74, "PBEsol": -3.29, "LDA": -3.63, "HSE06": -2.48}, "C11_C22_C33_GPa": {"r²SCAN+rVV10": [340, 370, 365], "r²SCAN": [327, 368, 366], "PBEsol": [332, 357, 350], "LDA": [356, 376, 362], "HSE06": [329, 381, 380]}, "C23_C13_C12_GPa": {"r²SCAN+rVV10": [129, 111, 140], "r²SCAN": [128, 105, 132], "PBEsol": [126, 111, 139], "LDA": [134, 125, 156], "HSE06": [131, 103, 131]}, "C44_C55_C66_GPa": {"r²SCAN+rVV10": [73, 62, 99], "r²SCAN": [71, 58, 94], "PBEsol": [69, 60, 97], "LDA": [73, 64, 105], "HSE06": [75, 59, 96]}, "Hill_bulk_and_shear_moduli_GPa": {"r²SCAN+rVV10": [203, 90], "r²SCAN": [198, 87], "PBEsol": [199, 86], "LDA": [213, 90], "HSE06": [201, 90]}, "gap_eV": {"r²SCAN+rVV10": 1.04, "r²SCAN": 1.06, "PBEsol": 0.74, "LDA": 0.68, "HSE06": 1.71}, "lattice_constants_A": {"r²SCAN+rVV10": [5.244, 5.035, 5.045], "r²SCAN": [5.258, 5.046, 5.059], "PBEsol": [5.229, 5.025, 5.034], "LDA": [5.181, 4.991, 4.994], "HSE06": [5.241, 5.031, 5.046]}, "what_explains_them_in_r²SCAN+rVV10": {"volume_per_cation_site_A3": 33.3, "density_g_per_cm3": 5.869, "by_element": {"Al": {"coordination": 5.0, "bond_A": 1.888, "bader_charge_e": 2.59, "mean_born_charge_e": 3.35, "shift_against_O_pm_per_MV_per_cm": 0.6, "shift_against_O_pm_per_percent_of_strain": -0.74}, "Zr": {"coordination": 6.4, "bond_A": 2.139, "bader_charge_e": 2.61, "mean_born_charge_e": 5.19, "shift_against_O_pm_per_MV_per_cm": 1.04, "shift_against_O_pm_per_percent_of_strain": -0.91}, "O": {"coordination": 3.3, "bond_A": 2.117, "bader_charge_e": -1.37, "mean_born_charge_e": -2.66}}, "largest_shear_stress_that_the_held_shape_leaves_GPa": 1.2, "anions'_mean_polar_shift_A": 0.253, "vacancies'_and_guest_anions'_sites": [{"what": "anion vacancy", "bonded_sites": ["Al", "Zr", "Zr"], "nearest_dopant_A": 2.1, "nearest_vacancy_A": 3.9}, {"what": "anion vacancy", "bonded_sites": ["Al", "Zr", "Zr", "Zr"], "nearest_dopant_A": 2.2, "nearest_vacancy_A": 4.2}, {"what": "anion vacancy", "bonded_sites": ["Al", "Zr", "Zr", "Zr"], "nearest_dopant_A": 2.2, "nearest_vacancy_A": 3.9}], "effective_polar_frequency_per_cm": 299, "ions'_part_of_the_permittivity_33": {"linear": 23.8, "between fields of ±1 MV/cm": 23.9}, "with_the_ions_clamped": {"e33_C_per_m2": 0.56, "C33_GPa": 417}, "ions'_part_of_e33_C_per_m2": {"linear": -1.73, "between strains of ±0.5%": -1.73}}}, "tetragonal (P4₂/nmc)": {"mean_static_permittivity": {"r²SCAN+rVV10": 39.3, "r²SCAN": 43.0, "PBEsol": 42.5, "LDA": 36.9, "HSE06": 40.7}, "static_permittivity's_principal_values": {"r²SCAN+rVV10": [20.4, 45.1, 52.4], "r²SCAN": [20.2, 49.1, 59.8], "PBEsol": [22.3, 48.4, 57.0], "LDA": [23.0, 40.4, 47.2], "HSE06": [20.2, 45.9, 56.0]}, "mean_optical_permittivity": {"r²SCAN+rVV10": 5.41, "r²SCAN": 5.38, "PBEsol": 6.0, "LDA": 6.06, "HSE06": 4.98}, "Hill_bulk_and_shear_moduli_GPa": {"r²SCAN+rVV10": [190, 67]}, "gap_eV": {"r²SCAN+rVV10": 1.4, "r²SCAN": 1.42, "PBEsol": 1.09, "LDA": 1.02, "HSE06": 2.07}, "lattice_constants_A": {"r²SCAN+rVV10": [5.17, 5.055, 5.055], "r²SCAN": [5.194, 5.066, 5.065], "PBEsol": [5.146, 5.043, 5.044], "LDA": [5.084, 5.005, 5.009], "HSE06": [5.171, 5.05, 5.048]}, "share_of_Hf_and_Zr_with_eight_bonds_of_those_that_vacancies_allow": {"r²SCAN+rVV10": 1.0, "r²SCAN": 1.0, "PBEsol": 1.0, "LDA": 1.0, "HSE06": 1.0}, "what_explains_them_in_r²SCAN+rVV10": {"volume_per_cation_site_A3": 33.03, "density_g_per_cm3": 5.918, "by_element": {"Al": {"coordination": 4.0, "bond_A": 1.827, "bader_charge_e": 2.58, "mean_born_charge_e": 3.28, "shift_against_O_pm_per_MV_per_cm": 1.02}, "Zr": {"coordination": 6.4, "bond_A": 2.148, "bader_charge_e": 2.61, "mean_born_charge_e": 5.27, "shift_against_O_pm_per_MV_per_cm": 1.69}, "O": {"coordination": 3.2, "bond_A": 2.118, "bader_charge_e": -1.37, "mean_born_charge_e": -2.7}}, "largest_shear_stress_that_the_held_shape_leaves_GPa": 0.8, "anions'_mean_tetragonal_shift_along_a_b_c_A": [0.27, 0.01, 0.07], "vacancies'_and_guest_anions'_sites": [{"what": "anion vacancy", "bonded_sites": ["Zr", "Zr", "Zr", "Zr"], "nearest_dopant_A": 4.3, "nearest_vacancy_A": 3.6}, {"what": "anion vacancy", "bonded_sites": ["Al", "Zr", "Zr", "Zr"], "nearest_dopant_A": 2.4, "nearest_vacancy_A": 3.6}, {"what": "anion vacancy", "bonded_sites": ["Al", "Zr", "Zr", "Zr"], "nearest_dopant_A": 2.4, "nearest_vacancy_A": 4.4}], "effective_polar_frequency_per_cm": 234, "ions'_part_of_the_permittivity_33": {"linear": 41.0, "between fields of ±1 MV/cm": 41.1}}}, "monoclinic (P2₁/c)": {"mean_static_permittivity": {"r²SCAN+rVV10": 19.2, "r²SCAN": 19.4, "PBEsol": 20.4, "LDA": 19.6, "HSE06": 18.6}, "static_permittivity's_principal_values": {"r²SCAN+rVV10": [15.7, 20.0, 22.0], "r²SCAN": [16.1, 20.1, 22.2], "PBEsol": [16.6, 21.1, 23.5], "LDA": [15.8, 20.4, 22.7], "HSE06": [15.7, 19.1, 21.0]}, "mean_optical_permittivity": {"r²SCAN+rVV10": 5.3, "r²SCAN": 5.25, "PBEsol": 6.03, "LDA": 6.16, "HSE06": 4.8}, "Hill_bulk_and_shear_moduli_GPa": {"r²SCAN+rVV10": [162, 84]}, "gap_eV": {"r²SCAN+rVV10": 0.93, "r²SCAN": 0.94, "PBEsol": 0.58, "LDA": 0.51, "HSE06": 1.58}, "lattice_constants_A": {"r²SCAN+rVV10": [5.271, 5.12, 5.189], "r²SCAN": [5.311, 5.144, 5.184], "PBEsol": [5.268, 5.114, 5.177], "LDA": [5.209, 5.069, 5.148], "HSE06": [5.299, 5.137, 5.162]}, "what_explains_them_in_r²SCAN+rVV10": {"angles_deg": [90.0, 90.0, 99.2], "volume_per_cation_site_A3": 34.56, "density_g_per_cm3": 5.655, "by_element": {"Al": {"coordination": 5.2, "bond_A": 1.914, "bader_charge_e": 2.59, "mean_born_charge_e": 3.3, "shift_against_O_pm_per_MV_per_cm": 0.45}, "Zr": {"coordination": 6.4, "bond_A": 2.134, "bader_charge_e": 2.6, "mean_born_charge_e": 5.14, "shift_against_O_pm_per_MV_per_cm": 0.55}, "O": {"coordination": 3.3, "bond_A": 2.117, "bader_charge_e": -1.36, "mean_born_charge_e": -2.63}}, "largest_shear_stress_that_the_held_shape_leaves_GPa": 0.9, "vacancies'_and_guest_anions'_sites": [{"what": "anion vacancy", "bonded_sites": ["Al", "Zr", "Zr", "Zr"], "nearest_dopant_A": 2.2, "nearest_vacancy_A": 2.9}, {"what": "anion vacancy", "bonded_sites": ["Al", "Zr", "Zr"], "nearest_dopant_A": 2.1, "nearest_vacancy_A": 2.9}, {"what": "anion vacancy", "bonded_sites": ["Al", "Zr", "Zr", "Zr"], "nearest_dopant_A": 2.2, "nearest_vacancy_A": 3.0}], "effective_polar_frequency_per_cm": 357, "ions'_part_of_the_permittivity_33": {"linear": 14.6, "between fields of ±1 MV/cm": 14.6}}}}, "changes": {"from": "ZrO2 with Al on 6.25% of the cation sites and compensating vacancies on 1.56% of the O sites, stress-free", "the polar phase's mean static permittivity": {"r²SCAN+rVV10": -3.6, "r²SCAN": -3.3, "PBEsol": -4.0, "LDA": -4.7, "HSE06": -3.1, "methods_agree_on_the_sign": "yes"}, "the polar phase's e33, in C/m²": {"r²SCAN+rVV10": 0.24, "r²SCAN": 0.05, "PBEsol": 0.34, "LDA": 0.72, "HSE06": -0.01, "methods_agree_on_the_sign": "too close to tell"}, "the polar phase's d33 with its plane clamped, in pm/V": {"r²SCAN+rVV10": 1.02, "r²SCAN": 0.23, "PBEsol": 1.86, "LDA": 4.58, "HSE06": 0.02, "methods_agree_on_the_sign": "too close to tell"}, "the tetragonal phase's mean static permittivity": {"r²SCAN+rVV10": -2.2, "r²SCAN": -4.1, "PBEsol": -1.8, "LDA": 0.5, "HSE06": -4.7, "methods_agree_on_the_sign": "no"}, "the monoclinic phase's mean static permittivity": {"r²SCAN+rVV10": 0.2, "r²SCAN": 0.1, "PBEsol": 0.5, "LDA": 0.7, "HSE06": 0.0, "methods_agree_on_the_sign": "too close to tell"}}, "r²SCAN+rVV10_structure_of_the_polar_phase": {"cell_A": [[10.487, 0.0, 0.0], [0.0, 10.07, 0.0], [0.0, 0.0, 10.091]], "fractional_positions": {"Al": "0.9942 0.0002 0.9871; 0.7817 0.5067 0.7326", "Zr": "0.9854 0.9928 0.4980; 0.0162 0.7645 0.7584; 0.0142 0.7656 0.2359; 0.9760 0.4933 0.9946; 0.9887 0.4976 0.4990; 0.0046 0.2535 0.7476; 0.0168 0.2551 0.2508; 0.7644 0.9918 0.7548; 0.7603 0.9905 0.2552; 0.7342 0.7443 0.9824; 0.7359 0.7584 0.5014; 0.7699 0.4900 0.2548; 0.7261 0.2666 0.9863; 0.7366 0.2679 0.5155; 0.4896 0.9874 0.0020; 0.4852 0.9940 0.5019; 0.5129 0.7509 0.7480; 0.5194 0.7527 0.2491; 0.4815 0.4827 0.0028; 0.4863 0.4922 0.5061; 0.5082 0.2606 0.7553; 0.5212 0.2564 0.2573; 0.2663 0.9899 0.7563; 0.2639 0.9871 0.2489; 0.2390 0.7573 0.0090; 0.2332 0.7587 0.4995; 0.2595 0.4930 0.7514; 0.2649 0.4884 0.2528; 0.2277 0.2505 0.0011; 0.2361 0.2587 0.5027", "O": "0.8670 0.8615 0.8760; 0.8846 0.8623 0.6252; 0.8627 0.8570 0.3713; 0.9104 0.9138 0.1207; 0.9269 0.5996 0.8186; 0.8157 0.5933 0.5723; 0.9361 0.5916 0.3199; 0.8227 0.6019 0.0847; 0.8328 0.3884 0.8688; 0.8863 0.3697 0.6297; 0.8682 0.3564 0.3783; 0.8819 0.3491 0.1198; 0.9131 0.1109 0.8688; 0.8300 0.1065 0.5960; 0.9255 0.0961 0.3282; 0.6149 0.8871 0.8706; 0.6360 0.8983 0.6234; 0.6158 0.8949 0.3716; 0.6497 0.8812 0.1203; 0.6826 0.6410 0.8135; 0.5631 0.6665 0.5639; 0.6839 0.6566 0.3227; 0.5643 0.6559 0.0644; 0.6406 0.4047 0.6505; 0.6197 0.3949 0.3829; 0.6325 0.3971 0.1210; 0.6732 0.1597 0.8217; 0.5689 0.1656 0.5714; 0.6869 0.1588 0.3345; 0.6015 0.1362 0.0895; 0.3677 0.8521 0.8760; 0.3840 0.8571 0.6262; 0.3663 0.8553 0.3753; 0.3902 0.8548 0.1251; 0.4355 0.5807 0.8172; 0.3160 0.5923 0.5714; 0.4343 0.5870 0.3196; 0.3129 0.5817 0.0706; 0.3561 0.3550 0.8760; 0.3825 0.3594 0.6263; 0.3700 0.3546 0.3779; 0.3853 0.3439 0.1266; 0.4314 0.0905 0.8288; 0.3203 0.0927 0.5766; 0.4354 0.0896 0.3198; 0.3210 0.0856 0.0680; 0.1131 0.9049 0.8943; 0.1342 0.8982 0.6276; 0.1140 0.8977 0.3662; 0.1825 0.6640 0.8199; 0.0657 0.6650 0.5741; 0.1808 0.6560 0.3225; 0.0622 0.6676 0.0615; 0.1003 0.3880 0.8729; 0.1336 0.3939 0.6248; 0.1180 0.3919 0.3748; 0.1314 0.3893 0.1225; 0.1751 0.1577 0.8192; 0.0676 0.1589 0.5748; 0.1834 0.1577 0.3247; 0.0682 0.1359 0.0799"}}, "notes_on_the_results": {"doubts": ["In PBEsol and LDA the monoclinic phase's gap is under 0.6 eV, where a functional's error in the gap can weigh heavily on the responses."]}, "run_times": ["one phase's search with PET-MAD, and its r²SCAN+rVV10 relaxations in our DFT code, 6 runs (95 atoms): 612 to 2,609 s each on 4 vCPUs (AMD EPYC).", "r²SCAN+rVV10 single points in our DFT code with a vacancy on each distinct site, and relaxations with steps from PET-MAD, 6 runs (93 to 94 atoms): 1,994 to 2,361 s each on 8 vCPUs (AMD EPYC).", "r²SCAN+rVV10 relaxations and responses to fields and strains, for 3 phases, in our DFT code (93 atoms): 213 s on one H200.", "the phases relaxed again in r²SCAN, in our DFT code, with steps from PET-MAD (93 atoms): 440 s on 8 vCPUs (AMD EPYC).", "r²SCAN relaxations and responses to fields and strains, for 3 phases, in our DFT code (93 atoms): 103 s on one H200.", "the phases relaxed again in PBEsol, in our DFT code, with steps from PET-MAD (93 atoms): 278 s on 8 vCPUs (AMD EPYC).", "PBEsol relaxations and responses to fields and strains, for 3 phases, in our DFT code (93 atoms): 111 s on one H200.", "the phases relaxed again in LDA, in our DFT code, with steps from PET-MAD (93 atoms): 250 s on 8 vCPUs (AMD EPYC).", "LDA relaxations and responses to fields and strains, for 3 phases, in our DFT code (93 atoms): 81 s on one H200.", "HSE06 relaxations and responses to fields and strains, for 3 phases, in our DFT code (93 atoms): 395 s on one H200."]}